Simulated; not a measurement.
{"formula": "MgCoPd6", "space_group": "P4/mmm", "property": "relaxed structure and formation energy", "method": {"name": "r²SCAN", "program": "dft", "known_error": "On magnetic metals in our tests, it missed measured formation enthalpies by 0.08 eV per atom and volumes by 2% on average. Its competing phases and elements may have used any of our builds. Put on one zero, their energies agreed within 0.13 meV per atom in nine of ten, but about one magnetic run in fifty ended in another state."}, "notes": ["A learned potential took the relaxation's first steps, and DFT finished it. No distortion of lower symmetry was looked for, except any that an order of spins or orbitals brings, so the crystal may be unstable against one.", "The hull is built from a list of measured and predicted phases of these elements, in the same method. Most of those were relaxed by a learned potential and then loosely by DFT, which in a few left the potential's cell as it was.", "In our tests the cohesive energies of 22 transition metals missed by 0.4 eV per atom on average, and a compound carries its elements' errors in proportion.", "The states at the Fermi level are averaged over about 0.1 eV.", "A label such as Pd1 counts that element's sites, in the structure's order.", "Our list of phases has no other structure of this formula, so none was compared.", "r²SCAN puts the magnetic metals Cr, Fe and Co too low in energy beside many of their compounds, so one that has been made can seem unstable, most of all where that element is among its competing phases. In our tests, the formation energies of CoSb, Co₂P, Zr₂Co, HfCo₂, FeGe, FeSi and Cr₃Si lay about 0.1 to 0.2 eV per atom above measured ones, but those of Pt's alloys with Cr or Fe (CrPt₃, FePt, FePt₃ and Fe₃Pt) lay about as far below.", "r²SCAN can give a metal moments that are too large, or that the real one lacks, and can choose the wrong order."], "structure": {"cell": {"a": 3.865, "c": 7.87}, "sites": [["Mg", "1a", 0, 0, 0], ["Co", "1b", 0, 0, 0.5], ["Pd", "1c", 0.5, 0.5, 0], ["Pd", "1d", 0.5, 0.5, 0.5], ["Pd", "4i", 0, 0.5, 0.2573]], "relaxed_in": "r²SCAN", "before_relaxation": {"source": "a calculated one from the Alexandria database", "space_group": "P4/mmm", "cell": {"a": 3.91, "c": 7.871}, "sites": [["Mg", "1a", 0, 0, 0], ["Co", "1b", 0, 0, 0.5], ["Pd", "1c", 0.5, 0.5, 0], ["Pd", "1d", 0.5, 0.5, 0.5], ["Pd", "4i", 0, 0.5, 0.2586]]}}, "values": {"formation_energy_eV_per_atom": -0.224, "energy_above_hull_meV_per_atom": 33, "cohesive_energy_eV_per_atom": 4.1, "band_gap_eV": 0.0, "states_at_fermi_level_per_eV_per_atom": 1.02, "unenhanced_sommerfeld_coefficient_mJ_per_K2_per_mol_of_atoms": 2.4, "density_g_per_cm3": 10.19, "volume_Å3_per_atom": 14.7, "magnetic_order": "ferromagnetic", "kind_of_order_is_decided_in_this_method": true, "net_moment_μB_per_formula_unit": 3.29, "dimensions_of_bonding": 3, "is_polar": false, "nearest_neighbours_Å": {"Co–Pd": 2.72, "Pd–Pd": 2.72, "Mg–Pd": 2.73}, "neighbours": {"Mg": "12 Pd (4 at 2.73 and 8 at 2.80 Å) [cuboctahedron]", "Co": "12 Pd (8 at 2.72 and 4 at 2.73 Å) [cuboctahedron]", "Pd1": "4 Mg at 2.73 Å and 8 Pd at 2.80 Å [cuboctahedron]", "Pd2": "8 Pd at 2.72 Å and 4 Co at 2.73 Å [cuboctahedron]", "Pd3": "2 Co at 2.72 Å, 8 Pd (2 at 2.72, 4 at 2.73 and 2 at 2.80 Å) and 2 Mg at 2.80 Å [cuboctahedron]"}, "shortest_distances_of_other_pairs_Å": {"Mg–Mg": 3.87, "Co–Co": 3.87, "Mg–Co": 3.94}, "lowest_mixture_of_other_formulas": [{"formula": "MgPd7", "space_group": "Fm-3m", "share_of_atoms": 0.5, "formation_energy_eV_per_atom": -0.263, "structure_is_by_analogy": true}, {"formula": "MgPd5", "space_group": "Cmmm", "share_of_atoms": 0.375, "formation_energy_eV_per_atom": -0.334, "structure_is_from": "Alexandria"}, {"formula": "Co", "share_of_atoms": 0.125}], "energy_above_that_mixture_meV_per_atom": 33}, "notes_on_the_results": {"notes": ["The formation energy is relative to hcp Mg, ferromagnetic fcc Co (lower in r²SCAN than its usual form) and fcc Pd (ferromagnetic in r²SCAN, unlike the real metal; the moments lower that metal by about 10 meV per Pd atom)."]}, "run_times": {"relaxation_and_ground_state": ["The learned potential PET-OMat, first guess at the structure, which DFT may not use (8 atoms): 10 s on 4 vCPUs (AMD EPYC).", "r²SCAN single point, 11 runs: from 12 s (8 atoms, 384 k-points, light settings) to 55 s (16 atoms, 196 k-points, spin-polarised, light settings) on 4 vCPUs (AMD EPYC), summing to 5.2 min.", "r²SCAN single point, 5 runs (spin-polarised): from 20 s (16 atoms, 192 k-points, light settings) to 1.8 min (32 atoms, 216 k-points, light settings) on 16 vCPUs (AMD EPYC), summing to 3.9 min.", "r²SCAN relaxation, 3 runs (spin-polarised): from 11 s (8 atoms, 300 k-points, 6 steps) to 50 s (16 atoms, 400 k-points, 5 steps) on 16 vCPUs (AMD EPYC), summing to 92 s.", "r²SCAN single point (16 atoms, 200 k-points, spin-polarised, light settings): 50 s on 4 vCPUs (AMD EPYC).", "r²SCAN single point with band energies (8 atoms, 800 k-points, bands at 175 k-points, spin-polarised): 20 s on 16 vCPUs (AMD EPYC).", "Together these used 1.9 vCPU-hours."]}}